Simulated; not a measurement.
{"formula": "Ba3BiO", "space_group": "Pm-3m", "property": "a calculation that gave no result", "of": {"calculation": "a search for hops corrected by DFT", "settings": {"ion": "O", "by": "vacancy", "directions": 1}}, "method": {"name": "a search for hops corrected by DFT, for the crystal as relaxed in r²SCAN+rVV10", "program": "UPET 0.3.1, and the DFT code"}, "structure": {"cell": {"a": 5.412}, "sites": [["Ba", "3c", 0, 0.5, 0.5], ["Bi", "1a", 0, 0, 0], ["O", "1b", 0.5, 0.5, 0.5]], "relaxed_in": "r²SCAN+rVV10", "starting_structure": "a calculated one from the Alexandria database"}, "ground_state": {"method": "r²SCAN+rVV10", "program": "dft", "energy_above_hull_meV_per_atom": 25, "magnetic_order": "none"}, "notes_on_the_results": {"notes": ["No barrier is given for O by vacancies, since DFT didn't settle the saddle in 10 steps from the learned potential's structure. The search ran in the learned potential PET-MAD, in a supercell of 80 atoms that repeats every 15.3 Å, with the crystal's lattice held. The vacancy is neutral, since the crystal is a metal. Energies are counted from the vacancy's lowest form, and the potential's values, with the same correction for the cell's size, are in brackets. Those values and all of the potential's other figures below come from structures that the potential relaxed and DFT didn't. The hop calculated in r²SCAN+rVV10 is one of 5.41 Å along ⟨100⟩, with its saddle at 2.86 eV (2.32). DFT's steps broke off before they had settled the saddle at 2.86 eV, so that energy is only the last step's, and is no result. The potential's own energies, on structures that it relaxed and DFT didn't, give 2.32 eV. Taken as they stand, DFT's give a path in all three directions at 2.86 eV, which includes −0.10 eV for the cell's size, from structures that the potential relaxed and DFT didn't. That figure comes from a run that broke down, so it is no result. In the supercell the potential has 2.42 eV for the saddle that limits its own easiest path, and on the same structures, with no atom moved, a second potential, PET-OMat, has 2.66 eV."]}, "run_times": {"this_calculation": ["The learned potential PET-MAD, relaxations and nudged elastic bands for a vacancy's hops, then single points of the smaller cell in PET-OMat (79 atoms, at least 2 paths, minima and saddles relaxed again with 319 atoms): 9.8 min on 16 vCPUs (AMD EPYC).", "The learned potential PET-MAD, finite-difference Hessian to precondition DFT's steps, 2 runs (79 atoms): 47 to 52 s each on 4 vCPUs (Intel Xeon).", "r²SCAN+rVV10 single point, 13 runs (79 atoms, 3×3×3 k-mesh): 28 s to 5.8 min each on 16 vCPUs, summing to 41 min.", "Together these used 14 vCPU-hours."]}}